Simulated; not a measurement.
{"formula": "HfFeSi2", "space_group": "Immm", "property": "core-level shift in X-ray photoemission", "of": {"line": "Si 2p", "reference": "silicon, in space group 227"}, "method": {"name": "r²SCAN without spin–orbit coupling, with a core electron lifted to the Fermi level on one atom in a supercell of 96 atoms, and the valence electrons relaxed (ΔSCF). Our own script subtracts the reference crystal's result", "program": "VASP 6.6.1, with our DFT code and pydefect 0.10.1 for a charged supercell's images", "known_error": "Our only tests on magnets were ten lines of Fe, Co, Ni, NiO, Co₃Sn₂S₂, CuBi₂O₄ and VN (to which r²SCAN gives moments), of which divalent Cu's lay 1.5 eV below the measured one, and the others from 0.7 below to 0.4 above, while in ionic oxides without moments most lines were about 1 eV too high."}, "notes": ["The reference is counted from its valence band's top, so the shift is higher than it would be from its Fermi level, by up to its gap. The reference's hole is corrected for its periodic images, and that is subtracted with it.", "A positive shift is a higher binding energy than the reference's. The initial-state part is from the level's depth in the ground state, and the screening part is positive where the hole is screened less well than in the reference. Satellites, vibrations and surfaces are left out.", "The level's depth is from the crystal's own cell, and the screening part from two runs of the supercell with the same settings, with the hole and without. There the hole's atom is a species of its own, and the others may have softer PAW files.", "The reference was calculated at its measured structure.", "The remaining notes are on the crystal's structure and ground state.", "r²SCAN puts the magnetic metals Cr, Fe and Co too low in energy beside many of their compounds, so one that has been made can seem unstable, most of all where that element is among its competing phases.", "r²SCAN can give a metal moments that are too large, or that the real one lacks, and can choose the wrong order."], "caution": "Some of these results are doubtful; see the notes after them.", "structure": {"cell": {"a": 5.048, "b": 7.787, "c": 17.048}, "sites": [["Hf", "4i", 0, 0, 0.1418], ["Hf", "8l", 0, 0.261, 0.4056], ["Fe", "4g", 0, 0.2535, 0], ["Fe", "8k", 0.25, 0.25, 0.25], ["Si", "4e", 0.2566, 0, 0], ["Si", "4f", 0.2599, 0.5, 0], ["Si", "4i", 0, 0, 0.3001], ["Si", "4j", 0.5, 0, 0.2114], ["Si", "8l", 0, 0.3506, 0.1358]], "relaxed_in": "r²SCAN", "starting_structure": "a calculated one from the Materials Project"}, "values": {"binding_energy_shift_eV": null, "counted_from": "the Fermi level", "reference_counted_from": "the valence band's top"}, "ground_state": {"method": "r²SCAN", "program": "our DFT code", "energy_above_hull_meV_per_atom": 2, "magnetic_order": "antiferromagnetic", "kind_of_order_is_decided_in_this_method": false}, "notes_on_the_results": {"notes": ["Without any hole, VASP's electrons ended with other moments or a much narrower gap, and so not in the crystal's own state. These numbers are that other state's, and aren't counted as this crystal's values.", "These are the figures that aren't counted. Si1: 98.71 eV, which is 0.08 lower than in silicon: +0.12 from the level's depth in the ground state, and −0.19 from the screening of the hole. Si2: 99.19 eV, which is 0.40 higher than in silicon: +0.78 from the level's depth in the ground state, and −0.38 from the screening of the hole. Si3: 99.05 eV, which is 0.26 higher than in silicon: +0.66 from the level's depth in the ground state, and −0.39 from the screening of the hole. Si4: 98.59 eV, which is 0.20 lower than in silicon: +0.51 from the level's depth in the ground state, and −0.72 from the screening of the hole. Si5: 98.80 eV, which is 0.01 higher than in silicon: +0.37 from the level's depth in the ground state, and −0.35 from the screening of the hole. Their mean over the atoms is 98.86 eV, which is 0.07 higher than in silicon: +0.47 from the level's depth in the ground state, and −0.40 from the screening of the hole.", "The spins were started in the crystal's antiferromagnetic order. The reference, silicon, is calculated with no moments allowed, so any shift includes what the moments themselves do. With the hole, the moments of other atoms changed markedly, which they may have no time to do in photoemission, so the energy may be too low.", "The remaining notes are on the crystal's structure and ground state.", "The magnetic order is undecided, since the lowest states are too close to rank with confidence."]}, "run_times": {"this_property": ["Our DFT code, r²SCAN DFPT permittivity and Born charges with their ground state (2 atoms, 9×9×9 k-mesh, further k-points of its own for the field's response): 3 s on 4 vCPUs (AMD EPYC).", "pydefect, image-charge correction: 2 s on 4 vCPUs (AMD EPYC).", "Its runs, timed or not, include those on its reference."]}}